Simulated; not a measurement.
{"formula": "Ac3Al2CrO9", "space_group": "P-3m1", "property": "effective masses", "method": {"name": "r²SCAN+U without spin–orbit coupling or phonons, as the bare bands' conductivity masses, averaged over each edge's carriers at 300 K", "program": "The DFT code and BoltzTraP2 26.3.1"}, "notes": ["A carrier's mass is the harmonic mean over directions.", "The distance to the next band is the least at one k-point, among the states within 0.1 eV of the edge.", "The masses are averaged over magnetic domains.", "The moments are held in their order, which a real crystal may have lost at 300 K. Another order, even of nearly the same energy, can halve or double a heavy mass.", "These masses can depend strongly on the U, and with the same U two codes differed by a quarter in one of our tests. Real carriers in such a crystal may hop as small polarons, which are left out.", "The remaining notes are on the crystal's structure and ground state.", "In our tests on oxides, the gap in r²SCAN with a U missed measured ones by 0.5 eV on average, and was about as often too wide as too narrow.", "r²SCAN+U can choose the wrong magnetic order, or give one to a crystal that really has none."], "caution": "Some of these results are doubtful; see the notes after them.", "values": {"electron_mass_mₑ": 2.4, "electron_masses_by_direction_mₑ": {"in the ab plane": 2.1, "along c": 3.2}, "electron_density_of_states_mass_mₑ": 2.4, "effective_density_of_conduction_states_at_300_K_per_cm3": 9.4e+19, "distance_to_the_next_conduction_band_of_its_spin_eV": 0.2, "hole_mass_mₑ": 3.9, "hole_masses_by_direction_mₑ": {"in the ab plane": 4.0, "along c": 3.7}, "hole_density_of_states_mass_mₑ": 4.7, "effective_density_of_valence_states_at_300_K_per_cm3": 2.6e+20, "distance_to_the_next_valence_band_of_its_spin_eV": 0.02}, "structure": {"cell": {"a": 5.498, "c": 6.737}, "sites": [["Al", "2d", "1/3", "2/3", 0.3375], ["Cr", "1a", 0, 0, 0], ["Ac", "1b", 0, 0, 0.5], ["Ac", "2d", "1/3", "2/3", 0.8344], ["O", "3f", 0.5, 0, 0.5], ["O", "6i", 0.17, 0.83, 0.1712]], "relaxed_in": "r²SCAN+U (U = 1 eV on Cr)", "starting_structure": "a calculated one from the Alexandria database"}, "ground_state": {"method": "r²SCAN+U", "program": "dft", "energy_above_hull_meV_per_atom": 0, "magnetic_order": "antiferromagnetic"}, "notes_on_the_results": {"notes": ["HSE06 puts a band edge in another valley, so the masses may differ from these.", "The magnetic cell is twice as large as the crystal's primitive cell. That folds the bands, so the next band can be the same one, brought from another wavevector."], "on_the_method": {"known_error": "We have no test on magnets or on bands as narrow as its holes', whose masses depend strongly on the functional and the U, and whose real carriers often hop as small polarons."}}, "run_times": {"this_property": ["r²SCAN+U single point with band energies, 5 runs (30 atoms, 144 k-points, spin-polarised): from 53 s (bands at 50 k-points) to 5.8 min (bands at 320 k-points) on 16 vCPUs, summing to 17 min.", "BoltzTraP2, band interpolation and Boltzmann transport (30 atoms, 12 bands, 472 irreducible k-points): 6 s on 4 vCPUs (Intel Xeon).", "Together these used 4.5 vCPU-hours."]}}